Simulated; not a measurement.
{"formula": "Fe5Co3", "space_group": "Immm", "property": "Bader charges", "method": {"name": "r²SCAN, with Bader's analysis of the density", "program": "our DFT code", "known_error": "In our tests on over 100 crystals, our DFT code's and VASP's mean charges of an element differed by 0.01 e in the median, and by about 0.3 e at most, in perchlorates, where our DFT code's match a calculation with all the electrons."}, "notes": ["Sites are numbered by element in the order of the structure's list, and are given only where an element's atoms differ by 0.05 e or more.", "A Bader charge is not an oxidation state: in a salt it's usually smaller, and in an alloy it also counts how the atoms share the space.", "Our own script averages the atoms' charges, and gives any maximum of the density on a bond between two like atoms of a non-metal or metalloid to those atoms.", "Electrons between the atoms, as in an electride, count as an atom's unless the density has a maximum there.", "The remaining notes are on the crystal's structure and ground state.", "r²SCAN puts the magnetic metals Cr, Fe and Co too low in energy beside many of their compounds, so one that has been made can seem unstable, most of all where that element is among its competing phases.", "r²SCAN can give a metal moments that are too large, or that the real one lacks, and can choose the wrong order."], "values": {"mean_charges_e": {"Fe": 0.16, "Co": -0.26}, "charges_of_unlike_sites_e": {"Fe1": 0.26, "Fe2": 0.07, "Fe3": 0.2}, "mean_basin_volumes_Å3": {"Fe": 11.2, "Co": 11.9}}, "structure": {"cell": {"a": 2.834, "b": 4.012, "c": 16.151}, "sites": [["Fe", "2a", 0, 0, 0], ["Fe", "4i", 0, 0, 0.2478], ["Fe", "4j", 0.5, 0, 0.3759], ["Co", "2c", 0.5, 0.5, 0], ["Co", "4j", 0.5, 0, 0.1241]], "relaxed_in": "r²SCAN", "starting_structure": "a calculated one from the Alexandria database"}, "ground_state": {"method": "r²SCAN", "program": "our DFT code", "energy_above_hull_meV_per_atom": 1, "magnetic_order": "ferromagnetic"}, "run_times": {"this_property": ["Our DFT code, r²SCAN single point with Bader charges (8 atoms, 960 k-points, spin-polarised): 79 s on 16 vCPUs (Intel Xeon)."]}}